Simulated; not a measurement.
{"formula": "Rb4NiSbCl12", "space_group": "Cmmm", "property": "magnetic ground state among collinear orders", "method": {"name": "r²SCAN+U+rVV10 (U = 2.4 eV on Ni)", "program": "dft", "known_error": "On oxides and halides with a U in our tests, it told rightly whether a magnet has a net moment or is an antiferromagnet in 158 of 184, missed measured ordered moments by 0.3 μB on average, and gave an order to 10 of 11 that really have none. Its competing phases and elements may have used any of our builds. Put on one zero, their energies agreed within 0.13 meV per atom in nine of ten, but about one magnetic run in fifty ended in another state."}, "notes": ["The moments are spins alone, and a site's is that within a sphere whose radius is about 0.4 of its atom's shortest bond.", "A label such as Cl5 counts that element's sites, in the structure's order.", "The values with spin–orbit coupling rest on a further run, with no atom moved and the spins started along c. All the others leave it out.", "In our tests on five chlorides and bromides, the gap in r²SCAN with a U was up to 1.5 eV too narrow.", "With a U, an order of the d orbitals can distort a crystal far more than it really does."], "caution": "Some of these results are doubtful; see the notes after them.", "structure": {"cell": {"a": 9.721, "b": 9.973, "c": 9.934}, "sites": [["Rb", "8m", 0.25, 0.25, 0.2217], ["Ni", "2a", 0, 0, 0], ["Sb", "2c", 0.5, 0, 0.5], ["Cl", "4g", 0.2311, 0, 0], ["Cl", "4h", 0.2544, 0, 0.5], ["Cl", "4i", 0, 0.246, 0], ["Cl", "4j", 0, 0.2598, 0.5], ["Cl", "4k", 0, 0, 0.234], ["Cl", "4l", 0, 0.5, 0.2595]], "relaxed_in": "r²SCAN+U+rVV10 (U = 2.4 eV on Ni)", "starting_structure": "a guess, made by putting other elements into another crystal's structure, and relaxing or resizing it with learned potentials"}, "values": {"magnetic_order": "ferromagnetic", "kind_of_order_is_decided_in_this_method": false, "net_moment_μB_per_formula_unit": 1.0, "magnetisation_T": 0.024, "site_moments_μB": {"Ni": 1.2, "Cl5": -0.03, "Cl1": -0.08, "Cl3": 0.03}, "with_spin_orbit": {"sizes_of_spin_moments_μB": {"Ni": 1.2}, "net_spin_moment_μB_per_formula_unit": 1.0}, "without_it_on_the_same_k_points": {"sizes_of_spin_moments_μB": {"Ni": 1.2}, "net_spin_moment_μB_per_formula_unit": 1.0}, "list_of_orders_from_another_structure_or_filling": [{"order": "parallel spins", "energy_meV_per_magnetic_atom": 0}, {"order": "spins opposed in none of the Ni–Ni pairs at 6.96 Å and all at 9.93 Å", "energy_meV_per_magnetic_atom": 0.1}, {"order": "spins opposed in all of the Ni–Ni pairs at 6.96 Å and all at 9.93 Å", "energy_meV_per_magnetic_atom": 24}, {"order": "spins opposed in all of the Ni–Ni pairs at 6.96 Å and none at 9.93 Å", "energy_meV_per_magnetic_atom": 24}]}, "ground_state": {"method": "r²SCAN+U+rVV10", "program": "dft", "energy_above_hull_meV_per_atom": 13}, "notes_on_the_results": {"notes": ["By their coarse meshes of k-points, the list's energies can be several meV off.", "The runs in the list of orders had another structure, spin state or filling of the orbitals than the ground state, so their energies don't measure the coupling of its spins.", "The crystal's relaxation began in space group P4/mmm with 18 atoms in the primitive cell, and didn't keep that symmetry.", "The magnetic order is undecided, since the lowest states are too close to rank with confidence. One of them has opposed spins and no net moment, and the values are for another.", "This is the lowest state found from 14 collinear starts. The list's distances and energies, per Ni, are from rougher runs with fewer k-points, on one structure close to the final one. With the two compared states relaxed and with the full k-points, the best other state lies 0.1 meV per Ni higher. In the rougher runs, an opposed order at +0.1 meV per Ni has a gap in r²SCAN+U+rVV10 that is 0.06 eV wider than parallel spins'.", "The starting structure's symmetry leaves electrons in a partly filled degenerate level, so strains that split it were tried too, and led to this state.", "Parallel spins gain 28 meV per Ni on leaving the crystal's symmetry, under which the electrons share a degenerate level's orbitals equally. That comes from filling some of those orbitals rather than others, together with the distortion, and mostly from the filling if the atoms hardly move.", "The electrons with a U may settle in several states, and this is the lowest that a search found in this cell. The orbitals with a U have less symmetry than the starting structure, and the atoms were free to follow."]}}